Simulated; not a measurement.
{"formula": "LiAgZnF6", "space_group": "P4_2nm", "property": "refractive index and optical absorption", "method": {"name": "r²SCAN by independent particles, moved to HSE06's gap, without excitons, local fields, phonons or spin–orbit coupling", "program": "dft", "known_error": "We have no test on magnets, and in our tests on 54 other crystals with direct gaps over 1.2 eV, it missed the refractive index measured below the gap by 3% on average."}, "notes": ["The onsets share the error of HSE06's gap. We have no test on such magnets, and in our tests on 44 magnetic insulators of 3d metals HSE06 missed the measured gap by 0.7 eV on average.", "The remaining notes are on the crystal's structure and ground state.", "r²SCAN can choose the wrong magnetic order, or give one to a crystal that really has none."], "caution": "Some of these results are doubtful; see the notes after them.", "values": {"refractive_index_at_long_wavelengths": 1.89, "electronic_permittivity": 3.55, "refractive_index_at_589_nm": 2.08, "refractive_index_at_589_nm_by_polarisation": {"across c": 2.11, "along c": 2.02}, "birefringence_at_long_wavelengths": 0.008, "birefringence_at_589_nm": 0.095, "abbe_number": 3.6, "onset_of_direct_absorption_at_1_per_μm_eV": 2.77, "onset_above_band_gap_eV": 0.02, "onset_of_direct_absorption_at_10_per_μm_eV": 2.82, "direct_absorption_at_589_nm_per_μm": 0, "efficiency_of_an_ideal_solar_cell_0.5_μm_thick_by_direct_absorption_percent": 6.8}, "structure": {"cell": {"a": 4.735, "c": 9.423}, "sites": [["Li", "2a", 0, 0, 0], ["Ag", "2a", 0, 0, 0.3331], ["Zn", "2a", 0, 0, 0.6681], ["F", "4c", 0.1904, 0.1904, 0.8327], ["F", "4c", 0.1975, 0.1975, 0.5048], ["F", "4c", 0.1997, 0.1997, 0.1635]], "relaxed_in": "r²SCAN", "starting_structure": "a calculated one from the Alexandria database"}, "ground_state": {"method": "r²SCAN", "program": "dft", "energy_above_hull_meV_per_atom": 29, "magnetic_order": "antiferromagnetic"}, "notes_on_the_results": {"notes": ["Every transition is moved up by 1.55 eV, which makes the least direct gap 2.77 eV, as in HSE06. That is also its band gap, to within 0.02 eV.", "The transition across r²SCAN's least direct gap is weak: its Kane energy 2|p|²/m is 0.04 eV, as a mean over polarisations (0.05 across c and 0.03 along c). That is summed over the 2 transitions within about 0.03 eV of the lowest. No transition at that point up to 3.0 eV higher has a mean Kane energy of 1 eV. But absorption is strong just above that gap, so the transition across the least direct gap doesn't describe the edge.", "Up to 10 eV, the mean ε₂, smoothed by 0.1 eV, has peaks of 5.4 at 3.0 eV, 4.8 at 3.5 eV and 4.1 at 4.9 eV.", "Sunlight (AM1.5G) offers 3.4 mA/cm² above the band gap of 2.76 eV, of which a film 500 nm thick on a mirror, with no reflection at its front, absorbs 3.0. With only the radiative loss of a perfect absorber with that gap, a film's efficiency would be 6.8%. That is as uncertain as the absorption near the edge.", "The shift exceeds the gap that it corrects, so the strength of the absorption near the edge is uncertain. Where that absorption is strong, the index is uncertain too, even at long wavelengths. In a magnet one shift for all transitions is crude, and those within an ion's own shell, which colour many such crystals, are missing.", "The order of its spins splits polarisations that the given structure makes alike, so the spread of the onsets is unsure, and the birefringence may owe something to that order.", "The remaining notes are on the crystal's structure and ground state.", "Without a U, the gap in r²SCAN of a compound with moments on an open d shell can be several times too narrow."]}, "run_times": {"this_property": ["HSE06 single point with band energies (36 atoms, 45 k-points, bands at 11 k-points, spin-polarised): 2.7 min on 32 vCPUs (Intel Xeon).", "r²SCAN single point with independent-particle optics (36 atoms, 96 k-points, 249 bands, k·p interpolation between the k-points, spin-polarised): 9.3 min on 16 vCPUs (Intel Xeon).", "r²SCAN single point with independent-particle optics (36 atoms, 96 k-points, 1 k-point for the optics, 45 empty bands, spin-polarised): 1.8 min on 16 vCPUs (Intel Xeon).", "Together these used 4.4 vCPU-hours."]}}